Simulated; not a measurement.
{"formula": "Ca3(BO3)2", "space_group": "R-3c", "property": "point defect", "of": {"defect": "interstitial H"}, "method": {"name": "HSE06 supercell at one k-point, with the atoms held where r²SCAN left them after a search in PBEsol, and corrected for its size", "program": "VASP 6.6.1, with our DFT code for the band gap and the permittivities, and pydefect 0.10.1 for the correction", "known_error": "Hydrogen's levels were 0.09 eV from measured ones on average in eight semiconductors, though in wide gaps it came out deep where a shallow state is also seen."}, "notes": ["Charges from +1 to −1 were calculated, in a supercell of 88 atoms whose images lie 10.7 Å apart. There, at one mean-value k-point, away from Γ, VASP relaxed ten defect structures with PBEsol, and then, with r²SCAN, the best at each charge that the defect held. A relaxation stops, often at its first step in the second functional, once it is predicted to gain under 4 meV more in the first or 8 meV in the second, and that gain is counted. One that runs out of steps may have up to 50 meV left. The size correction (after Kumagai and Oba) uses a static permittivity of 9.1 to 12.4 by axis.", "Only its likeliest places were calculated, so a lower one may have been missed. Only the nearest neighbours are listed, so longer bonds may be left out.", "The remaining notes are on the crystal's structure and ground state.", "The gap in r²SCAN is typically 20 to 30% too narrow, by our tests."], "caution": "Some of these results are doubtful; see the notes after them.", "structure": {"cell": {"a": 8.624, "c": 11.773}, "sites": [["Ca", "18e", 0.3586, 0, 0.25], ["B", "12c", 0, 0, 0.1174], ["O", "36f", 0.0129, 0.1663, 0.385]], "relaxed_in": "r²SCAN", "starting_structure": "a measured one from the Crystallography Open Database"}, "values": {"host_band_gap_eV": 6.75, "stable_charges": [1, -1], "transition_levels": [{"charges": "+1/-1", "above_valence_band_eV": 3.71, "below_conduction_band_eV": 3.04}]}, "ground_state": {"method": "r²SCAN", "program": "our DFT code", "energy_above_hull_meV_per_atom": 0, "magnetic_order": "none"}, "notes_on_the_results": {"notes": ["VASP then ran HSE06 on three of the defect's structures and on the perfect cell, with the atoms held. Those are the states that were stable in r²SCAN or might become so, and the hybrid hasn't tested any other charge. The valence-band top is the perfect cell's highest level, moved by r²SCAN's step from its k-point to the true top, and the gap of 6.8 eV is HSE06's by our DFT code.", "As the Fermi level rises through the gap, the defect's charge goes from +1 to −1. (+1/−1) lies 3.71 eV above the valence-band top and 3.04 eV below the conduction-band bottom. It takes more than one electron at once (negative U), and there the charge 0 lies 1.34 eV higher.", "Counting from the valence-band top, the study from r²SCAN's energies, in the same gap, has (+1/−1) at 3.61 eV.", "At a charge of +1, it has 1 O at 1.04 Å. At a charge of −1, it has 2 B at 1.34 to 1.37 Å.", "HSE06 often makes so wide a gap too narrow, by a few tenths of an eV or, in the widest, by over 2 eV, so levels may lie further from one edge or both than is given, and one just inside the true gap may be missed.", "The remaining notes are on the crystal's structure and ground state.", "Learned potentials relaxed some other structures of this formula and put them higher, and DFT didn't calculate them, so one may still be lower."]}, "run_times": {"this_property": ["Our DFT code, r²SCAN single point (22 atoms, 50 k-points): 4 s on 4 vCPUs (AMD EPYC 9R45).", "Our DFT code, HSE06 single point with band energies (22 atoms, 3×3×3 k-mesh, bands at 1 k-point): 49 s on 16 vCPUs (AMD EPYC).", "Our DFT code, r²SCAN single point with band energies (22 atoms, 108 k-points, bands at 4 k-points): 10 s on 4 vCPUs (AMD EPYC).", "Our DFT code, r²SCAN DFPT Γ-point phonons, permittivity and Born charges with their ground state (22 atoms, 50 k-points, further k-points of its own for the field's response): 35 s on 16 vCPUs (AMD EPYC).", "pydefect, finite-size charge corrections, 12 runs: 2 to 3 s each on 4 vCPUs, summing to 30 s.", "Its runs, timed or not, include those on the perfect crystal, and the semilocal search for the defect's structures."]}}